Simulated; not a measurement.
{"formula": "MnZn", "space_group": "Pm-3m", "property": "magnetic moments under pressure", "method": {"name": "r²SCAN, from cells of slightly less and more volume with the shape and atoms relaxed, at 0 K", "program": "dft", "known_error": "In our tests of r²SCAN on three strongly magnetic metals, the net moment's fall with pressure was within 12% of the measured one in two of them, but three times too small in YFe₂, and in 29 crystals whose d ln m/d ln V was 1 or more, another meta-GGA found no magnetic order in half, and typically differed by a factor of two in the rest."}, "notes": ["r²SCAN can give V, Cr or Mn moments that are too large, or that the real metal lacks, and may then make it far too soft. In one test, on ten metals in which a third or more of the atoms were of those elements and had at least 1 μB, three bulk moduli were 24 to 43% below the measured ones, and the rest within 18%.", "The remaining notes are on the crystal's structure and ground state.", "r²SCAN can give a metal moments that are too large, or that the real one lacks, and can choose the wrong order.", "r²SCAN's large moments on Mn made several metals' volumes over 5% too large in our tests."], "caution": "The crystal's structure or ground state is in some doubt; see the notes after the results.", "structure": {"cell": {"a": 3.043}, "sites": [["Mn", "1a", 0, 0, 0], ["Zn", "1b", 0.5, 0.5, 0.5]], "relaxed_in": "r²SCAN", "starting_structure": "a measured one from the Crystallography Open Database"}, "values": {"log_moment_slope_with_log_volume": 0.54, "hydrostatic_bulk_modulus_GPa": 93.2}, "ground_state": {"method": "r²SCAN", "program": "dft", "energy_above_hull_meV_per_atom": 0, "magnetic_order": "antiferromagnetic"}, "notes_on_the_results": {"notes": ["With 2% less and more volume (steps of 0.02 in ln V), and the shape and atoms relaxed, in the same magnetic order, the pressure changes by +1.95 and −1.78 GPa, which is a bulk modulus of 93.2 GPa.", "The integral of the spin density's size, which is 2.10 μB per atom, changes by −1.09% when squeezed and by +1.06% when stretched, so d ln m/d ln V is 0.54.", "The remaining notes are on the crystal's structure and ground state.", "Learned potentials relaxed some other structures of this formula and put them higher, and DFT didn't calculate them, so one may still be lower."]}, "run_times": {"this_property": ["r²SCAN relaxation in a fixed cell, 3 runs (4 atoms, 16×16×16 k-mesh, spin-polarised, 1 step): 4 to 6 s each on 16 vCPUs (AMD EPYC), summing to 16 s."]}}